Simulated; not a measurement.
{"formula": "Y2IrSi3", "space_group": "P6_3/mmc", "property": "relaxed structure and formation energy", "method": {"name": "r²SCAN", "program": "dft", "known_error": "On alloys and other crystals with few anions or none in our tests, it missed measured formation enthalpies by 0.05 eV per atom and volumes by 1.5% on average. Its competing phases and elements may have used any of our builds. Put on one zero, their energies agreed within 0.13 meV per atom in nine of ten, but about one magnetic run in fifty ended in another state."}, "notes": ["A learned potential took the relaxation's first steps, and DFT finished it. No distortion of lower symmetry was looked for, except any that an order of spins or orbitals brings, so the crystal may be unstable against one.", "The values with spin–orbit coupling rest on a further run, with no atom moved. All the others leave it out.", "The hull is built from a list of measured and predicted phases of these elements, in the same method. Most of those were relaxed by a learned potential and then loosely by DFT, which in a few left the potential's cell as it was.", "In our tests the cohesive energies of 22 transition metals missed by 0.4 eV per atom on average, and a compound carries its elements' errors in proportion.", "The states at the Fermi level are averaged over about 0.1 eV.", "A label such as Y1 counts that element's sites, in the structure's order.", "The formation energy is relative to hcp Y (ferromagnetic in r²SCAN, unlike the real metal; the moments lower that metal by about 40 meV per Y atom), fcc Ir and diamond Si.", "Our list of phases has no other structure of this formula, so none was compared."], "values": {"formation_energy_eV_per_atom": -1.006, "energy_above_hull_meV_per_atom": 0, "cohesive_energy_eV_per_atom": 5.9, "band_gap_eV": 0.0, "states_at_fermi_level_per_eV_per_atom": 0.24, "unenhanced_sommerfeld_coefficient_mJ_per_K2_per_mol_of_atoms": 0.58, "density_g_per_cm3": 6.58, "volume_Å3_per_atom": 19.11, "magnetic_order": "none", "formation_energy_with_spin_orbit_eV_per_atom": -1.0, "band_gap_with_spin_orbit_eV": 0.0, "states_at_fermi_level_with_spin_orbit_per_eV_per_atom": 0.24, "dimensions_of_bonding": 3, "is_polar": false, "nearest_neighbours_Å": {"Ir–Si": 2.35, "Y–Ir": 3.04, "Y–Si": 3.05}, "neighbours": {"Y1": "12 Si (6 at 3.08 and 6 at 3.10 Å)", "Y2": "4 Ir (2 at 3.04 and 2 at 3.15 Å) and 8 Si (4 at 3.05 and 4 at 3.12 Å)", "Ir": "3 Si at 2.35 Å and 6 Y (3 at 3.04 and 3 at 3.15 Å)", "Si": "1 Ir at 2.35 Å, 2 Si at 2.35 Å and 6 Y at 3.05 to 3.12 Å"}, "shortest_distances_of_other_pairs_Å": {"Ir–Ir": 3.56, "Y–Y": 3.87}, "lowest_mixture_of_other_formulas": [{"formula": "Y2Ir3Si5", "space_group": "Ibam", "share_of_atoms": 0.556, "formation_energy_eV_per_atom": -1.048, "structure_is_from": "the Materials Project"}, {"formula": "YSi", "space_group": "Cmcm", "share_of_atoms": 0.444, "formation_energy_eV_per_atom": -0.9, "structure_is_from": "the Materials Project"}], "energy_above_that_mixture_meV_per_atom": -23}, "structure": {"cell": {"a": 8.138, "c": 7.995}, "sites": [["Y", "2b", 0, 0, 0.25], ["Y", "6h", 0.4917, 0.9834, 0.25], ["Ir", "4f", "1/3", "2/3", 0.5273], ["Si", "12k", 0.167, 0.334, 0.5013]], "relaxed_in": "r²SCAN", "before_relaxation": {"source": "a guess, made by putting other elements into another crystal's structure, and relaxing or resizing it with learned potentials", "space_group": "P6_3/mmc", "cell": {"a": 8.134, "c": 7.97}, "sites": [["Y", "2b", 0, 0, 0.25], ["Y", "6h", 0.4903, 0.9806, 0.25], ["Ir", "4f", "1/3", "2/3", 0.527], ["Si", "12k", 0.1664, 0.3328, 0.5039]]}}, "notes_on_the_results": {"notes": ["The relaxed crystal is itself among the listed phases, one built by analogy.", "No lower state came from starting with parallel spins."]}, "run_times": {"relaxation_and_ground_state": ["The learned potential PET-MAD, first guess at the structure, which DFT may not use (24 atoms): 11 s on 4 vCPUs (AMD EPYC).", "r²SCAN single point, 2 runs (24 atoms): 16 s (5×5×5 k-mesh, light settings) and 23 s (3×3×3 k-mesh, spin-polarised) on 4 vCPUs (AMD EPYC).", "r²SCAN single point, 3 runs (24 atoms): from 11 s (252 k-points) to 12 s (5×5×5 k-mesh, spin-polarised, light settings) on 16 vCPUs (AMD EPYC), summing to 35 s.", "r²SCAN relaxation (24 atoms, 5×5×5 k-mesh, 6 steps): 13 s on 16 vCPUs (AMD EPYC).", "r²SCAN single point with band energies (24 atoms, 5×5×5 k-mesh, bands at 68 k-points): 24 s on 16 vCPUs (AMD EPYC).", "r²SCAN single point with density of states (24 atoms, 4×4×4 k-mesh, 8×8×8 k-mesh for the density of states): 10 s on 16 vCPUs (AMD EPYC).", "r²SCAN+SOC single point with density of states (24 atoms, 4×4×4 k-mesh, 8×8×8 k-mesh for the density of states): 49 s on 16 vCPUs (AMD EPYC).", "Together these used 38 vCPU-minutes."]}}